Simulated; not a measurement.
{"formula": "IrPdZn4", "space_group": "C2/m", "property": "Bader charges", "method": {"name": "r²SCAN, with Bader's analysis of the density", "program": "our DFT code", "known_error": "In our tests on over 100 crystals, our DFT code's and VASP's mean charges of an element differed by 0.01 e in the median, and by about 0.3 e at most, in perchlorates, where our DFT code's match a calculation with all the electrons."}, "notes": ["A Bader charge is not an oxidation state: in a salt it's usually smaller, and in an alloy it also counts how the atoms share the space.", "Our own script averages the atoms' charges, and gives any maximum of the density on a bond between two like atoms of a non-metal or metalloid to those atoms.", "Electrons between the atoms, as in an electride, count as an atom's unless the density has a maximum there.", "The values leave out spin–orbit coupling."], "structure": {"cell": {"a": 8.849, "b": 2.865, "c": 7.168, "beta": 113.9}, "sites": [["Ir", "2a", 0, 0, 0], ["Pd", "2c", 0, 0, 0.5], ["Zn", "4i", 0.3365, 0, 0.1646], ["Zn", "4i", 0.3357, 0, 0.6721]], "relaxed_in": "r²SCAN", "starting_structure": "a calculated one from the Alexandria database"}, "values": {"mean_charges_e": {"Ir": -0.95, "Pd": -0.59, "Zn": 0.39}, "mean_basin_volumes_Å3": {"Ir": 19.1, "Pd": 17.3, "Zn": 11.7}}, "ground_state": {"method": "r²SCAN", "program": "our DFT code", "energy_above_hull_meV_per_atom": 62, "magnetic_order": "none"}, "run_times": {"this_property": ["Our DFT code, r²SCAN single point with Bader charges (6 atoms, 1,152 k-points): 37 s on 4 vCPUs (AMD EPYC)."]}}